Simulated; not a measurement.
{"formula": "AgInGaSn", "space_group": "Pmm2", "property": "Mössbauer parameters", "of": {"nucleus": "119Sn"}, "method": {"name": "r²SCAN", "program": "dft", "known_error": "In our tests its isomer shifts missed 27 measured ones by 0.12 mm/s on average, and its splittings were typically a quarter off, and too large for tin(II)."}, "notes": ["The parameters are for atoms at rest. Velocities are for the γ ray of 23.87 keV. The splitting has the sign of eQVzz, for the excited level's tabulated quadrupole moment Q of −132 mb (Stone, IAEA, INDC(NDS)-0833, 2021).", "The isomer shift is against CaSnO₃ or SnO₂, from the density at the nucleus by a straight line that is fitted to the measured shifts of 27 sites. How well it ranks similar crystals hasn't been tested.", "Spin–orbit coupling is left out, which can move the gradients at and beside In and Sn. In our tests it moved some heavy elements' by next to nothing, and Bi's in Bi₂Se₃ by over half.", "The remaining notes are on the crystal's structure and ground state.", "r²SCAN puts grey tin, the reference for Sn, about 0.1 eV per atom too far below white tin, the metal (against the real difference in Mehl et al., arXiv:2010.07168). So a metal's formation energy can be about 0.1 eV too high for each Sn atom, as our fit to measured intermetallics also finds, with a wide scatter. That changes its energy above the hull only where elemental Sn is a competing phase."], "values": {"sites": {"Sn": {"isomer_shift_mm_per_s": 2.49, "quadrupole_splitting_mm_per_s": -0.67, "Vzz_1e21_V_per_m2": 7.88, "asymmetry": 0.44, "Vzz_axis": "along b"}}}, "structure": {"cell": {"a": 3.035, "b": 3.306, "c": 8.766}, "sites": [["Ag", "1a", 0, 0, 0], ["In", "1d", 0.5, 0.5, 0.2306], ["Ga", "1d", 0.5, 0.5, 0.8115], ["Sn", "1c", 0.5, 0, 0.5378]], "relaxed_in": "r²SCAN", "starting_structure": "a calculated one from the Alexandria database"}, "ground_state": {"method": "r²SCAN", "program": "dft", "energy_above_hull_meV_per_atom": 95, "magnetic_order": "none"}, "notes_on_the_results": {"notes": ["At Sn, a coarser mesh of k-points changes the quadrupole splitting by 0.03 mm/s.", "By Löwdin's projections, Sn's valence shell holds 1.47 s and 2.37 p electrons, of which the p orbital along the axis of Vzz holds 0.74 electrons, and the two across it 0.82 each on average. These counts move charge from anions to cations, so they compare only between sites with like neighbours, and to about 0.03 electron. In our tests an imbalance of under 0.2 electron followed the gradient poorly. In a few test crystals an s electron was worth about +3.6 mm/s of shift, and a p electron −0.4.", "The remaining notes are on the crystal's structure and ground state.", "The crystal's relaxation began in space group P1 with 4 atoms in the primitive cell, and ended within 0.03 Å of the higher symmetry of space group Pmm2."]}, "run_times": {"this_property": ["r²SCAN single point with electric field gradients, 2 runs (4 atoms): 57 s (4,368 k-points) and 2.1 min (11,232 k-points) on 16 vCPUs (AMD EPYC).", "r²SCAN single point (4 atoms, 2,288 k-points): 32 s on 16 vCPUs (AMD EPYC).", "Together these used 58 vCPU-minutes."]}}